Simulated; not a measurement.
{"formula": "TlInNpCl6", "space_group": "P4_2nm", "property": "electric field gradients and quadrupole couplings", "method": {"name": "r²SCAN+U (U = 1 eV on Np)", "program": "dft", "known_error": "In our tests on 74 crystals, none a known magnet or with a U, 83 quadrupole couplings lay typically 10% from the measured ones, but small ones can be far off, and in four salts with nearly degenerate d orbitals Fe's Mössbauer splittings were mostly 1.6 to 3 times too large."}, "notes": ["The gradients are for atoms at rest. Vzz is the tensor's principal value of largest size. A coupling is the size of eQVzz/h, for the isotope's tabulated quadrupole moment Q (Stone, IAEA, INDC(NDS)-0833, 2021). A site's number counts its element's sites in the structure's order.", "Spin–orbit coupling is left out, which can move the gradients at and beside Tl, In and Np. In our tests it moved some heavy elements' by next to nothing, and Bi's in Bi₂Se₃ by over half.", "We haven't compared a gradient at Tl with measurement, so the known error doesn't cover it.", "The gradients are those of the magnetic state, whose order, uneven filling of the orbitals or slight distortion can give a site a gradient or an asymmetry that the structure's symmetry forbids. Where it makes a site's atoms differ, the largest is given. An NQR line leaves out the hyperfine field of that order, which would split it.", "The remaining notes are on the crystal's structure and ground state.", "The ground state's moments on neptunium are the spins alone, without the orbital moments that spin–orbit coupling brings. The real moments on neptunium, and their order, may be quite different, or they may vanish.", "r²SCAN+U can choose the wrong magnetic order, or give one to a crystal that really has none."], "caution": "Some of these results are doubtful; see the notes after them.", "structure": {"cell": {"a": 6.997, "c": 13.44}, "sites": [["Tl", "2a", 0, 0, 0], ["In", "2a", 0, 0, 0.3302], ["Np", "2a", 0, 0, 0.664], ["Cl", "4c", 0.1795, 0.1795, 0.5197], ["Cl", "4c", 0.1837, 0.1837, 0.805], ["Cl", "4c", 0.2358, 0.2358, 0.1654]], "relaxed_in": "r²SCAN+U (U = 1 eV on Np)", "starting_structure": "a calculated one from the Alexandria database"}, "values": {"sites": {"Tl": {"Vzz_1e21_V_per_m2": -1.9, "asymmetry": 0.68}, "In": {"Vzz_1e21_V_per_m2": -1.12, "asymmetry": 0.19, "isotope": "115In", "quadrupole_coupling_size_MHz": 20.9, "highest_NQR_line_MHz": 3.47}, "Np": {"Vzz_1e21_V_per_m2": null}, "Cl1": {"Vzz_1e21_V_per_m2": -5.05, "asymmetry": 0.88, "Vzz_axis": "at right angles to c", "isotope": "35Cl", "quadrupole_coupling_size_MHz": 9.97, "highest_NQR_line_MHz": 5.6}, "Cl2": {"Vzz_1e21_V_per_m2": 5.35, "asymmetry": 0.91, "Vzz_axis": "towards a neighbouring Np", "isotope": "35Cl", "quadrupole_coupling_size_MHz": 10.6, "highest_NQR_line_MHz": 5.97}, "Cl3": {"Vzz_1e21_V_per_m2": 6.45, "asymmetry": 0.5, "Vzz_axis": "at right angles to c (towards a neighbouring Np)", "isotope": "35Cl", "quadrupole_coupling_size_MHz": 12.7, "highest_NQR_line_MHz": 6.63}}}, "ground_state": {"method": "r²SCAN+U", "program": "dft", "energy_above_hull_meV_per_atom": 143, "magnetic_order": "ferromagnetic", "kind_of_order_is_decided_in_this_method": false}, "notes_on_the_results": {"notes": ["In 10²¹ V/m², Vzz comes out as +8.21 (asymmetry 0.54) at Np. That isn't given as a value, since the f shell may be partly filled, and this calculation can't be relied on for which of its orbitals are filled.", "By Löwdin's projections, Cl1's p orbital along the axis of Vzz holds 1.87 electrons, and the two across it 1.75 each on average; Cl2's p orbital along the axis of Vzz holds 1.71 electrons, and the two across it 1.83 each on average; Cl3's p orbital along the axis of Vzz holds 1.69 electrons, and the two across it 1.84 each on average. These counts move charge from anions to cations, so they compare only between sites with like neighbours, and to about 0.03 electron. In our tests an imbalance of under 0.2 electron followed the gradient poorly.", "Where the asymmetry is near 1, Vzz's sign and axis say little.", "The remaining notes are on the crystal's structure and ground state.", "The magnetic order is undecided, since the lowest states are too close to rank with confidence.", "The gap depends on the order: in r²SCAN+U and on the same k-points, another state, with opposed spins and no net moment, has a gap that is 0.13 eV wider.", "The electrons with a U may settle in several states, and this is the lowest that a search found in this cell."]}, "run_times": {"this_property": ["r²SCAN+U single point with electric field gradients (18 atoms, 64 k-points, spin-polarised): 69 s on 16 vCPUs (Intel Xeon).", "r²SCAN+U single point (18 atoms, 64 k-points, spin-polarised): 52 s on 16 vCPUs (AMD EPYC).", "Together these used 32 vCPU-minutes."]}}